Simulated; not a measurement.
{"material": "amorphous Al₃₂P₂₃Si₂₃B₂₂ oxide", "nominal_atomic_percent": {"Al": 11.25, "B": 7.73, "O": 64.85, "P": 8.08, "Si": 8.08}, "how_its_cells_were_made": "The learned potential PET-MAD-S 1.6 cooled 6 melts of about 100 atoms (starting temperature 3400 to 4400 K) at 93 to 120 K/ps, with its pressure corrected to DFT's, to 45% of their starting temperature, and then to 300 K in a few ps. VASP, in r²SCAN+rVV10 without spin, then relaxed each glass's atoms and volume at 0 K. Springs kept the hot anions from pairing. So fast a quench leaves more disorder than a real glass has, and the composition may really crystallise or unmix.", "cell": "Number 1 of 6. One cell's values scatter about the glass's.", "atoms_in_the_cell": {"Al": 12, "B": 8, "O": 66, "P": 8, "Si": 8}, "structure": {"method": "A learned potential's quench, last relaxed in r²SCAN+rVV10 by our DFT code.", "cubic_cell_side_angstrom": 11.083, "positions_angstrom": {"Al": [[1.71, 0.55, 5.66], [2.5, 5.45, 0.88], [0.2, 11.06, 10.57], [3.34, 6.07, 4.01], [4.58, 6.88, 9.6], [10.97, 6.41, 6.9], [9.16, 8.44, 3.44], [9.6, 4.12, 8.59], [5.14, 5.76, 1.26], [7.97, 1.92, 4.6], [2.63, 0.81, 10.02], [2.4, 9.45, 8.82]], "B": [[9.42, 6.93, 9.23], [7.01, 9.85, 10.09], [4.84, 9.89, 9.49], [3.43, 0.17, 3.59], [7.12, 6.58, 10.41], [10.79, 4.87, 4.49], [4.0, 1.55, 6.74], [3.93, 3.79, 5.19]], "O": [[9.61, 10.1, 7.32], [3.48, 2.26, 9.72], [0.75, 1.92, 6.21], [8.47, 6.65, 10.17], [1.33, 10.81, 9.22], [10.03, 3.42, 7.05], [0.03, 5.29, 3.2], [3.86, 2.59, 5.85], [3.43, 6.84, 5.75], [3.02, 10.89, 0.4], [10.44, 3.1, 1.25], [2.46, 8.36, 7.51], [3.86, 6.2, 11.03], [4.22, 1.01, 2.84], [8.67, 4.97, 2.14], [10.83, 8.1, 6.6], [1.76, 6.97, 3.75], [5.87, 2.53, 1.78], [5.25, 3.97, 8.59], [10.75, 3.5, 4.64], [7.5, 9.43, 0.24], [3.98, 9.99, 3.84], [1.12, 6.52, 1.35], [0.78, 9.93, 0.79], [6.26, 5.47, 2.61], [10.44, 5.72, 5.44], [5.88, 10.59, 10.03], [8.07, 7.1, 3.3], [9.93, 5.96, 8.35], [6.6, 1.0, 4.04], [6.56, 0.19, 1.58], [0.95, 1.57, 10.85], [2.89, 4.47, 4.72], [7.9, 4.11, 8.89], [5.19, 4.36, 4.93], [2.95, 8.82, 1.76], [10.65, 3.57, 9.79], [7.27, 2.92, 5.84], [6.45, 6.85, 0.44], [2.34, 8.65, 10.43], [5.76, 4.37, 0.23], [10.66, 7.8, 2.83], [0.54, 10.31, 5.84], [4.47, 7.37, 3.43], [3.62, 5.34, 2.23], [9.48, 9.34, 4.93], [7.68, 9.51, 8.97], [4.9, 8.55, 9.43], [3.79, 6.34, 8.16], [6.72, 5.33, 6.85], [5.65, 9.04, 1.94], [7.75, 5.0, 4.48], [6.05, 2.14, 10.28], [6.3, 6.22, 9.28], [9.95, 8.18, 9.13], [9.74, 10.74, 9.94], [5.01, 1.56, 7.71], [2.23, 0.53, 4.02], [8.11, 9.58, 2.59], [7.94, 3.03, 0.52], [1.68, 4.07, 0.28], [3.11, 0.53, 6.69], [1.53, 6.06, 7.26], [3.75, 10.58, 9.07], [8.54, 2.52, 3.06], [9.5, 1.52, 5.44]], "P": [[10.42, 9.46, 6.13], [10.52, 2.57, 5.88], [2.27, 9.57, 0.59], [6.95, 9.79, 1.64], [7.65, 5.67, 3.1], [2.83, 6.89, 7.11], [6.39, 3.03, 0.41], [0.64, 6.69, 2.78]], "Si": [[6.59, 4.83, 8.37], [5.8, 1.17, 2.69], [4.23, 8.78, 2.83], [6.67, 4.35, 5.55], [9.29, 9.66, 8.87], [0.42, 3.14, 11.07], [8.97, 3.36, 1.81], [4.91, 2.46, 9.04]]}}, "density": {"method": "The volume that VASP's r²SCAN+rVV10 gave after the learned potential's quench.", "known_error": "It was 4% from the measured density (root mean square) in 45 oxide glasses and dense films.", "g_per_cm3": 2.36}, "thermal_conductivity": {"method": "Calculated by the harmonic theory of Allen and Feldman, in r²SCAN+rVV10 without spin, by our plane-wave PAW DFT code. That relaxed the cell's atoms again at its volume, to 0.003 eV/Å, and found its force constants by perturbation theory, at 500 eV and Γ. They were interpolated to 4×4×4 wavevectors, with the long-ranged forces of the Born charges. A mode's diffusivity sums its couplings to the others by the heat flux, and we gave that sum's delta function a Gaussian's standard deviation of 1.6 meV, which is four spacings of the lower half of the modes. The modes have Bose–Einstein statistics, and the structure is frozen at every temperature. Anharmonicity, the long free paths of sound waves, any electrons' heat and a film's interfaces are left out.", "known_error": "It usually reads low, and it failed its check on films. For about 55 bulk oxide glasses at room temperature, it gave a median 0.8 of the measured value, and 0.65 to 1.1 for eight in ten. About a quarter of those were measured as diffusivities, which we multiplied by our own heat capacities. For 19 oxide and nitride films the median was 0.8 too, but that range was 0.5 to 1.6, and it predicted the changes between one laboratory's films no better than assuming none. In–Zn and In–Ga–Zn oxides read 0.45 to 0.75, and no oxide of Hf or Zr could be checked. Other temperatures are nearly unchecked, and the cold values can be much lower still, as Si₃N₄'s was at 100 K.", "at_300_k_w_per_m_k": 0.783, "along_x_y_and_z_at_300_k_w_per_m_k": [0.827, 0.702, 0.82], "by_temperature_w_per_m_k": {"100 K": 0.387, "150 K": 0.536, "200 K": 0.644, "250 K": 0.723, "300 K": 0.783, "400 K": 0.867, "500 K": 0.921, "600 K": 0.957}}, "dielectric_response": {"method": "Perturbation theory in r²SCAN+rVV10 by our DFT code, on a shifted 2×2×2 mesh, with the ions' part from the harmonic modes at Γ. One soft mode can dominate that part in a cell.", "known_error": "These weren't themselves checked against measurements. In 356 oxide cells both constants were a median 2% above those of a method in VASP, whose static constant erred by about 25% against measured oxides. That one was 1.6 to 1.8 times too high for five of nine films with much La or Zr, and only 0.4 to 0.6 of the four highest measured constants, those of Nb₂O₅, SrTa₂O₆, LaLuO₃ and a bismuth borate.", "electronic_dielectric_constant": 2.27, "static_dielectric_constant": 4.59, "mean_born_charges_e": {"Al": 2.79, "B": 2.19, "O": -1.59, "P": 3.51, "Si": 3.21}}, "run_times": ["r²SCAN+rVV10 relaxation, perturbation theory with a field and Allen–Feldman sums in our DFT code (102 atoms): 418 s on 16 vCPUs (Intel Xeon)."]}